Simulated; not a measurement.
{"material": "Ca on InGaAs₂(001)", "family": "semiconductors under one contact", "design": {"semiconductor": "InGaAs2", "face": "(001)", "contact": "Ca"}, "name": "Ca on InGaAs₂(001)", "semiconductor": "InGaAs2", "semiconductor_face": "(001)", "contact": "Ca", "contact_structure": "fcc", "contact_space_group": "Fm-3m", "spin": "none, so any magnetic order is left out", "terminating_element": null, "segregated_element": null, "method": "Periodic cells of alternating semiconductor and contact, each with two interfaces and its own orientation of the contact, which takes the strain. The learned potential PET-MAD chose each cell's endings and arrangement. Our DFT code then relaxed all but the semiconductor's middle in r²SCAN (PAW, 480 eV). A barrier joins r²SCAN's Fermi level to the bulk's HSE06 band edges through the electrostatic potential in that middle, with spin–orbit coupling in the valence edge. It and the interface energy are means of the cell's two interfaces. The interface energy is against the bulk semiconductor and the strained contact, whose strain energy is the learned potential's, at the chemical potentials given, which are in the middle of any range that is left free, and against the pure element for any added atoms. That with no reservoir has each cell at the potentials that favour it least, of those that the two crystals allow with the difference between the two mixed elements held as given. A relaxation has settled once its forces are under 0.12 eV/Å and the next step promises under 0.03 eV, or once they are under 0.35 eV/Å and two steps have gained under 0.03 eV.", "check_against_measurements": {"summary": "The calculated electron barriers were compared with 84 published values, for cleanly laid metals and a few silicides on 16 semiconductors, and their difference between two semiconductors under one contact was 0.42 eV off (root mean square), or 0.38 eV without two partly finished cases. Diamond, SiC, GaN and ZnO were then set aside, as their barriers had been 0.6 to 1.2 eV off in separate checks of changing the contact, and on the other eleven it was 0.30 eV off, against 0.58 eV for predicting none, with barriers that were 0.16 eV too low on average, and nearly 0.4 eV on ZnS, ZnTe and CdTe. The difference between two contacts on one III–V crystal was worse than predicting none, and so was that between two nitrides or other such compounds on Si or Ge. On Ge, counting a later comparison, six of the seven contacts that were calculated under 0.35 eV measure 0.49 to 0.60. The ordered alloys, InAs, GaSb, AlSb, AlP, BP, BAs, BeTe, CdSe, the polar faces of CdS, compound contacts on any of these but Si and Ge, hole barriers, interface energies and the effect of changing the face are unchecked.", "properties": {"electron barrier": {"bar": "missed, with an error in a change of 0.42 eV, against a bar of 0.40 and 1.50 for predicting no change, once two partly finished cases are counted", "least_change_taken_as_resolved": "0.45 eV"}}, "failed": {"a barrier's change between two contacts on one III–V crystal": "an error in a change of 0.22 eV, against a bar of 0.40 and 0.17 for predicting no change", "a barrier's change between two nitrides or other such compounds on Si or Ge": "an error in a change of 0.36 eV, against a bar of 0.40 and 0.26 for predicting no change"}}, "notes": ["arsenic's chemical potential is against its layers as r²SCAN relaxed them, which lie much further apart than in grey arsenic", "every interface is clean and at 0 K; the search lets the outer 3 to 4 Å of each crystal mix, which for a reactive metal can take up most or all of the contact, as that may be only 11 Å thick", "the search is short and can miss the lowest arrangement, and the barriers have no image lowering or band bending", "the k-mesh is shifted to leave out the zone's centre, so states at a band's very edge aren't sampled; a negative barrier means that the Fermi level lies in the band, and its size is rough", "VASP supplied the band edges' small steps from the k-mesh to the true extrema, and the spin–orbit shift", "the two mixed elements' chemical potentials differ as the energies of formation of InAs and GaAs do, or as nearly as the contact allows", "InGaAs₂ is an ordered crystal, which stands for the alloy with equal parts"], "caution": "Some of these results are doubtful; see the notes after them.", "electron_barrier_eV": -0.42, "hole_barrier_eV": 0.94, "hse06_band_gap_eV": 0.52, "interface_energy_J_per_m2": -3.3, "interface_energy_with_no_reservoir_J_per_m2": -3.04, "values_are": "means over the cells", "cells_without_a_result": 0, "barrier_standard_error_eV": 0.11, "barrier_standard_error_is": "from the difference between a cell's two interfaces", "chemical_potentials_against_the_elements_eV": {"In": -0.36, "Ga": -0.49, "As": -0.36, "Ca": 0.0}, "cells": [{"contact_face": "(100)", "contact_strains_percent": [5.5, 5.5], "area_angstrom2": 86.3, "formula": "As44Ca32Ga19In20", "electron_barrier_eV": -0.36, "hole_barrier_eV": 0.88, "interface_energy_J_per_m2": -3.68, "rough_electron_barriers_at_the_semiconductors_upper_and_lower_faces_from_the_field_in_its_middle_eV": [-0.67, -0.05], "depth_of_the_deepest_atom_whose_bonding_differs_from_the_bulks_angstrom": 4.6, "k_mesh": [4, 4, 1], "largest_force_eV_per_angstrom": 0.082, "relaxation_settled": true, "thickest_mixed_layer_angstrom": 8.4, "contact_atoms": 32, "contact_atoms_over_3.6_angstrom_from_the_semiconductors": 0, "structure_from_the_learned_potential": {"lattice_angstrom": [[4.154, 8.308, 0.0], [-8.308, 4.154, 0.0], [4.985, -2.143, 36.346]], "species": ["As", "As", "Ca", "Ca", "As", "Ca", "As", "Ca", "Ca", "As", "As", "In", "In", "Ca", "Ca", "Ca", "Ca", "As", "As", "As", "In", "Ca", "Ca", "Ca", "In", "In", "Ga", "Ga", "Ga", "Ga", "Ga", "As", "As", "As", "As", "As", "In", "In", "In", "In", "In", "As", "As", "As", "As", "As", "Ga", "Ga", "Ga", "Ga", "Ga", "As", "As", "As", "As", "As", "In", "In", "In", "In", "In", "As", "As", "As", "As", "As", "Ga", "Ga", "Ga", "Ga", "Ga", "As", "As", "As", "As", "As", "In", "In", "In", "In", "In", "Ga", "As", "Ga", "As", "As", "As", "Ca", "Ca", "Ca", "Ca", "As", "Ca", "Ga", "As", "As", "Ga", "As", "As", "Ca", "Ca", "Ca", "Ca", "Ca", "Ca", "Ca", "Ca", "Ca", "Ca", "As", "Ca", "Ca", "Ca", "Ca", "Ca"], "cartesian_positions_angstrom": [[-2.496, 9.56, -18.347], [2.458, 8.794, -16.586], [-2.369, 9.1, -14.758], [3.793, 8.248, -14.095], [-5.869, 3.702, -14.471], [-5.573, 6.59, -14.207], [-2.104, 6.056, -15.577], [-3.171, 2.841, -15.002], [0.464, 5.909, -14.049], [-5.085, 9.465, -14.124], [-0.604, 2.951, -13.486], [-0.902, 8.848, -11.897], [-4.032, 8.974, -11.537], [-2.329, 5.395, -12.55], [-5.738, 3.622, -11.449], [0.932, 3.709, -11.156], [2.122, 9.664, -11.361], [0.054, 6.435, -11.158], [-4.734, 6.318, -11.214], [-4.013, 12.599, -9.833], [-4.218, 1.719, -8.99], [-2.203, 6.43, -9.112], [2.052, 6.669, -8.911], [-6.105, 6.183, -8.4], [-1.173, 2.756, -8.647], [-3.014, 10.155, -8.933], [-4.042, 4.287, -7.528], [-4.053, 8.102, -7.378], [-0.152, 0.682, -7.185], [0.042, 4.954, -7.349], [-0.116, 7.878, -7.231], [-6.256, 4.193, -6.033], [2.095, 4.204, -6.035], [2.015, 8.239, -5.956], [-2.034, 4.177, -5.99], [-2.103, 8.28, -5.869], [-2.077, 10.385, -4.323], [-6.231, 6.231, -4.323], [2.077, 6.231, -4.323], [-2.077, 2.077, -4.323], [-2.077, 6.231, -4.323], [-4.154, 2.077, -2.726], [-4.154, 6.231, -2.726], [-4.154, 10.385, -2.726], [0.0, 2.077, -2.726], [0.0, 6.231, -2.726], [-4.154, 4.154, -1.363], [-4.154, 8.308, -1.363], [0.0, 0.0, -1.363], [0.0, 4.154, -1.363], [0.0, 8.308, -1.363], [-6.231, 4.154, 0.0], [2.077, 4.154, 0.0], [2.077, 8.308, 0.0], [-2.077, 4.154, 0.0], [-2.077, 8.308, 0.0], [-2.077, 10.385, 1.597], [-6.231, 6.231, 1.597], [2.077, 6.231, 1.597], [-2.077, 2.077, 1.597], [-2.077, 6.231, 1.597], [-4.154, 2.077, 3.195], [-4.154, 6.231, 3.195], [-4.154, 10.385, 3.195], [0.0, 2.077, 3.195], [0.0, 6.231, 3.195], [-4.154, 4.154, 4.557], [-4.154, 8.308, 4.557], [0.0, 0.0, 4.557], [0.0, 4.154, 4.557], [0.0, 8.308, 4.557], [-6.247, 4.083, 6.005], [2.078, 4.288, 5.948], [2.094, 8.429, 5.927], [-2.07, 4.103, 5.986], [-2.104, 8.286, 5.873], [-2.111, 10.255, 7.546], [-6.211, 6.317, 7.38], [-2.022, 6.231, 7.475], [2.039, 6.408, 7.552], [-2.52, 2.033, 7.723], [-3.173, 8.124, 10.363], [0.013, 2.243, 9.173], [-0.703, 9.234, 9.519], [-4.101, 6.156, 9.164], [0.003, 6.64, 9.352], [-4.182, 10.446, 9.327], [-6.155, 4.218, 9.886], [-6.264, 8.45, 10.219], [-1.948, 4.327, 10.595], [2.387, 8.516, 10.526], [-4.199, 2.448, 11.376], [-0.746, 7.676, 12.305], [0.34, 2.324, 11.716], [-1.362, 9.605, 14.655], [-4.647, 7.821, 12.642], [-8.148, 4.719, 13.455], [-1.839, 5.138, 13.688], [2.066, 7.313, 13.29], [-2.558, 2.063, 13.684], [-3.24, 10.339, 12.341], [-4.977, 4.909, 13.526], [1.017, 4.352, 13.77], [0.425, 7.557, 15.793], [0.656, 1.329, 16.457], [-1.871, 4.529, 16.509], [-3.246, 7.499, 15.143], [3.929, 6.476, 15.458], [-0.801, 11.032, 16.94], [-4.753, 5.56, 16.611], [1.547, 4.516, 18.255], [-0.364, 7.745, 19.302], [-3.547, 9.776, 19.054], [-1.749, 1.897, 19.152], [-3.936, 5.575, 19.437]]}, "structure_relaxed_in_r2scan": {"lattice_angstrom": [[4.154, 8.308, 0.0], [-8.308, 4.154, 0.0], [5.659, -2.364, 36.096]], "species": ["As", "As", "Ca", "Ca", "As", "Ca", "As", "Ca", "Ca", "As", "As", "In", "In", "Ca", "Ca", "Ca", "Ca", "As", "As", "As", "In", "Ca", "Ca", "Ca", "In", "In", "Ga", "Ga", "Ga", "Ga", "Ga", "As", "As", "As", "As", "As", "In", "In", "In", "In", "In", "As", "As", "As", "As", "As", "Ga", "Ga", "Ga", "Ga", "Ga", "As", "As", "As", "As", "As", "In", "In", "In", "In", "In", "As", "As", "As", "As", "As", "Ga", "Ga", "Ga", "Ga", "Ga", "As", "As", "As", "As", "As", "In", "In", "In", "In", "In", "Ga", "As", "Ga", "As", "As", "As", "Ca", "Ca", "Ca", "Ca", "As", "Ca", "Ga", "As", "As", "Ga", "As", "As", "Ca", "Ca", "Ca", "Ca", "Ca", "Ca", "Ca", "Ca", "Ca", "Ca", "As", "Ca", "Ca", "Ca", "Ca", "Ca"], "cartesian_positions_angstrom": [[-2.532, 9.554, -18.128], [2.185, 8.254, -16.4], [-2.419, 9.087, -14.931], [3.831, 8.101, -13.821], [-5.868, 3.589, -14.462], [-5.113, 6.354, -14.355], [-2.053, 6.248, -15.463], [-3.32, 2.167, -14.811], [0.622, 6.651, -14.156], [-5.194, 9.275, -13.923], [-0.771, 2.754, -13.522], [-0.67, 8.821, -12.147], [-3.619, 8.809, -11.685], [-2.154, 5.276, -12.684], [-5.728, 3.589, -11.415], [1.304, 3.852, -11.755], [2.146, 9.811, -11.251], [0.056, 6.38, -11.185], [-4.554, 6.256, -11.262], [-4.019, 12.613, -9.872], [-4.381, 1.636, -9.106], [-2.203, 6.236, -9.125], [1.956, 6.773, -8.951], [-6.087, 6.213, -8.518], [-1.118, 2.814, -8.592], [-3.17, 10.076, -9.078], [-4.113, 4.23, -7.53], [-4.069, 8.13, -7.389], [-0.127, 0.724, -7.16], [0.066, 4.92, -7.236], [-0.144, 7.909, -7.238], [-6.26, 4.177, -6.02], [2.122, 4.182, -5.98], [2.0, 8.266, -5.954], [-2.089, 4.162, -5.972], [-2.119, 8.306, -5.855], [-2.077, 10.385, -4.323], [-6.231, 6.231, -4.323], [2.077, 6.231, -4.323], [-2.077, 2.077, -4.323], [-2.077, 6.231, -4.323], [-4.154, 2.077, -2.726], [-4.154, 6.231, -2.726], [-4.154, 10.385, -2.726], [0.0, 2.077, -2.726], [0.0, 6.231, -2.726], [-4.154, 4.154, -1.363], [-4.154, 8.308, -1.363], [0.0, 0.0, -1.363], [0.0, 4.154, -1.363], [0.0, 8.308, -1.363], [-6.231, 4.154, 0.0], [2.077, 4.154, 0.0], [2.077, 8.308, 0.0], [-2.077, 4.154, 0.0], [-2.077, 8.308, 0.0], [-2.077, 10.385, 1.597], [-6.231, 6.231, 1.597], [2.077, 6.231, 1.597], [-2.077, 2.077, 1.597], [-2.077, 6.231, 1.597], [-4.154, 2.077, 3.195], [-4.154, 6.231, 3.195], [-4.154, 10.385, 3.195], [0.0, 2.077, 3.195], [0.0, 6.231, 3.195], [-4.154, 4.154, 4.557], [-4.154, 8.308, 4.557], [0.0, 0.0, 4.557], [0.0, 4.154, 4.557], [0.0, 8.308, 4.557], [-6.243, 4.087, 5.987], [2.075, 4.295, 5.932], [2.091, 8.346, 5.888], [-2.078, 4.138, 5.993], [-2.115, 8.222, 5.857], [-2.167, 10.169, 7.519], [-6.224, 6.333, 7.383], [-2.078, 6.261, 7.592], [1.985, 6.386, 7.599], [-2.201, 2.026, 7.589], [-3.195, 8.102, 10.551], [-0.011, 2.272, 9.121], [-0.148, 9.669, 9.127], [-4.176, 6.146, 9.307], [-0.076, 6.865, 9.353], [-4.227, 10.329, 9.346], [-6.318, 4.143, 9.609], [-6.328, 8.399, 10.248], [-1.942, 4.235, 10.574], [2.404, 8.462, 10.557], [-4.385, 2.445, 11.361], [-0.836, 7.771, 12.363], [0.387, 2.193, 11.659], [-1.733, 9.569, 15.28], [-4.749, 8.227, 12.821], [-8.302, 4.72, 13.433], [-2.028, 5.168, 13.491], [1.86, 7.543, 13.337], [-2.568, 2.282, 13.657], [-3.024, 10.457, 12.359], [-4.948, 5.356, 12.534], [0.823, 4.45, 13.673], [0.753, 8.087, 16.016], [0.721, 1.236, 16.274], [-1.495, 4.679, 16.504], [-3.342, 7.192, 15.036], [3.682, 6.26, 15.195], [-0.49, 11.375, 17.108], [-4.718, 5.9, 17.21], [2.011, 4.108, 18.117], [0.23, 7.146, 19.312], [-2.912, 9.025, 18.299], [-1.506, 1.718, 19.031], [-3.255, 5.56, 19.78]]}}, {"contact_face": "(100)", "contact_strains_percent": [5.5, 5.5], "area_angstrom2": 69.0, "formula": "As37Ca23Ga15In15", "electron_barrier_eV": -0.3, "hole_barrier_eV": 0.82, "interface_energy_J_per_m2": -3.09, "depth_of_the_deepest_atom_whose_bonding_differs_from_the_bulks_angstrom": 4.7, "k_mesh": [4, 4, 1], "largest_force_eV_per_angstrom": 0.111, "relaxation_settled": true, "thickest_mixed_layer_angstrom": 7.4, "contact_atoms": 23, "contact_atoms_over_3.6_angstrom_from_the_semiconductors": 0, "structure_from_the_learned_potential": {"lattice_angstrom": [[8.308, 0.0, 0.0], [0.0, 8.308, 0.0], [1.922, 0.864, 35.848]], "species": ["As", "Ca", "As", "As", "As", "As", "Ca", "Ca", "Ca", "In", "Ca", "Ca", "Ca", "As", "As", "As", "As", "In", "In", "Ga", "Ga", "Ga", "Ga", "As", "As", "As", "As", "In", "In", "In", "In", "As", "As", "As", "As", "Ga", "Ga", "Ga", "Ga", "As", "As", "As", "As", "In", "In", "In", "In", "As", "As", "As", "As", "Ga", "Ga", "Ga", "Ga", "As", "As", "As", "As", "In", "In", "In", "In", "As", "As", "As", "As", "Ga", "Ca", "Ga", "Ca", "Ca", "Ga", "Ca", "As", "As", "Ca", "Ca", "Ca", "As", "As", "Ca", "Ca", "Ca", "Ca", "Ca", "Ca", "Ca", "Ca", "Ca"], "cartesian_positions_angstrom": [[4.876, 6.08, -17.029], [3.658, 5.688, -14.151], [1.438, 7.837, -14.228], [6.555, 2.663, -13.881], [5.927, 6.816, -12.662], [2.472, 3.422, -12.687], [7.98, 0.864, -12.17], [0.117, 5.18, -12.536], [4.091, 0.955, -12.918], [2.5, 7.038, -10.944], [5.127, 4.144, -11.39], [6.261, 7.041, -9.607], [1.986, 2.846, -9.672], [-0.608, 4.278, -9.657], [4.096, 0.836, -9.889], [3.782, 5.707, -8.806], [0.376, 0.288, -9.526], [6.009, 2.248, -8.657], [1.03, 6.273, -7.996], [-0.097, 0.95, -7.191], [8.212, 3.527, -7.166], [3.964, -0.269, -7.573], [4.239, 3.852, -7.253], [6.114, 8.285, -6.116], [6.244, 4.196, -5.862], [2.003, 0.005, -6.038], [2.091, 4.085, -5.966], [6.231, 6.231, -4.323], [6.231, 2.077, -4.323], [2.077, 6.231, -4.323], [2.077, 2.077, -4.323], [0.0, 6.231, -2.726], [8.308, 2.077, -2.726], [4.154, 6.231, -2.726], [4.154, 2.077, -2.726], [0.0, 0.0, -1.363], [8.308, 4.154, -1.363], [4.154, 0.0, -1.363], [4.154, 4.154, -1.363], [6.231, 8.308, 0.0], [6.231, 4.154, 0.0], [2.077, 0.0, 0.0], [2.077, 4.154, 0.0], [6.231, 6.231, 1.597], [6.231, 2.077, 1.597], [2.077, 6.231, 1.597], [2.077, 2.077, 1.597], [0.0, 6.231, 3.195], [8.308, 2.077, 3.195], [4.154, 6.231, 3.195], [4.154, 2.077, 3.195], [0.0, 0.0, 4.557], [8.308, 4.154, 4.557], [4.154, 0.0, 4.557], [4.154, 4.154, 4.557], [6.235, 8.347, 5.971], [6.238, 4.164, 5.893], [2.074, -0.037, 5.932], [2.069, 4.145, 5.988], [6.132, 2.173, 7.522], [6.351, 6.2, 7.469], [1.864, 2.022, 7.524], [2.19, 6.238, 7.577], [3.98, 1.806, 9.104], [0.036, 6.446, 9.265], [8.14, 2.127, 9.313], [4.387, 5.991, 9.28], [0.864, 4.271, 10.106], [6.085, 8.342, 10.168], [3.269, 3.875, 10.364], [2.351, 6.787, 11.11], [6.145, 4.086, 11.085], [3.682, 1.66, 11.714], [0.636, 1.83, 12.206], [0.438, 4.766, 12.654], [5.99, 1.453, 12.829], [3.045, 3.952, 13.652], [7.385, 7.183, 13.564], [3.738, 8.416, 14.426], [5.026, 5.804, 14.26], [0.827, 0.658, 15.06], [7.046, 3.597, 14.675], [1.958, 2.425, 17.041], [1.057, 6.615, 17.023], [6.799, 0.907, 16.907], [4.844, 5.304, 17.111], [8.8, 8.599, 20.583], [7.579, 4.096, 19.329], [4.122, 8.357, 18.949], [2.958, 3.276, 20.826]]}, "structure_relaxed_in_r2scan": {"lattice_angstrom": [[8.308, 0.0, 0.0], [0.0, 8.308, 0.0], [1.872, 0.872, 35.958]], "species": ["As", "Ca", "As", "As", "As", "As", "Ca", "Ca", "Ca", "In", "Ca", "Ca", "Ca", "As", "As", "As", "As", "In", "In", "Ga", "Ga", "Ga", "Ga", "As", "As", "As", "As", "In", "In", "In", "In", "As", "As", "As", "As", "Ga", "Ga", "Ga", "Ga", "As", "As", "As", "As", "In", "In", "In", "In", "As", "As", "As", "As", "Ga", "Ga", "Ga", "Ga", "As", "As", "As", "As", "In", "In", "In", "In", "As", "As", "As", "As", "Ga", "Ca", "Ga", "Ca", "Ca", "Ga", "Ca", "As", "As", "Ca", "Ca", "Ca", "As", "As", "Ca", "Ca", "Ca", "Ca", "Ca", "Ca", "Ca", "Ca", "Ca"], "cartesian_positions_angstrom": [[4.894, 6.077, -17.044], [3.703, 5.671, -14.196], [1.505, 7.788, -14.226], [6.638, 2.688, -13.801], [5.962, 6.811, -12.668], [2.526, 3.411, -12.686], [8.088, 0.81, -12.205], [0.156, 5.139, -12.602], [4.156, 0.965, -12.962], [2.577, 6.962, -11.003], [5.189, 4.125, -11.424], [6.308, 7.079, -9.693], [2.066, 2.905, -9.69], [-0.504, 4.403, -9.535], [4.131, 0.841, -9.921], [3.92, 5.722, -8.79], [0.417, 0.362, -9.508], [6.043, 2.255, -8.726], [1.154, 6.301, -8.161], [-0.121, 0.932, -7.188], [8.142, 3.464, -7.136], [4.013, -0.268, -7.568], [4.202, 3.791, -7.275], [6.122, 8.289, -6.056], [6.184, 4.182, -5.835], [1.996, -0.009, -6.03], [2.028, 4.113, -5.989], [6.231, 6.231, -4.323], [6.231, 2.077, -4.323], [2.077, 6.231, -4.323], [2.077, 2.077, -4.323], [0.0, 6.231, -2.726], [8.308, 2.077, -2.726], [4.154, 6.231, -2.726], [4.154, 2.077, -2.726], [0.0, 0.0, -1.363], [8.308, 4.154, -1.363], [4.154, 0.0, -1.363], [4.154, 4.154, -1.363], [6.231, 8.308, 0.0], [6.231, 4.154, 0.0], [2.077, 0.0, 0.0], [2.077, 4.154, 0.0], [6.231, 6.231, 1.597], [6.231, 2.077, 1.597], [2.077, 6.231, 1.597], [2.077, 2.077, 1.597], [0.0, 6.231, 3.195], [8.308, 2.077, 3.195], [4.154, 6.231, 3.195], [4.154, 2.077, 3.195], [0.0, 0.0, 4.557], [8.308, 4.154, 4.557], [4.154, 0.0, 4.557], [4.154, 4.154, 4.557], [6.241, 8.387, 5.922], [6.241, 4.187, 5.875], [2.083, -0.026, 5.917], [2.078, 4.155, 5.982], [6.149, 2.202, 7.531], [6.36, 6.247, 7.436], [1.963, 2.019, 7.555], [2.261, 6.257, 7.603], [4.012, 1.999, 9.211], [0.075, 6.458, 9.207], [8.183, 2.077, 9.233], [4.439, 6.09, 9.168], [0.738, 4.246, 10.101], [6.043, 8.363, 10.06], [3.106, 3.807, 10.718], [2.423, 6.62, 11.137], [5.95, 4.163, 11.117], [3.482, 1.288, 11.685], [0.517, 1.774, 12.144], [0.335, 4.705, 12.635], [5.863, 1.392, 12.716], [2.973, 3.837, 13.713], [7.311, 7.16, 13.608], [3.664, 8.289, 14.442], [4.996, 5.695, 14.232], [0.71, 0.727, 15.084], [6.959, 3.458, 14.6], [1.947, 2.403, 17.085], [0.982, 6.644, 17.038], [6.801, 0.983, 17.118], [4.932, 5.278, 17.105], [8.812, 8.595, 20.638], [7.666, 4.133, 19.497], [4.058, 8.321, 19.036], [2.991, 3.24, 20.908]]}}, {"contact_face": "(110)", "contact_strains_percent": [5.5, -0.5], "area_angstrom2": 69.0, "formula": "As38Ca20Ga16In15", "electron_barrier_eV": -0.59, "hole_barrier_eV": 1.1, "interface_energy_J_per_m2": -3.11, "rough_electron_barriers_at_the_semiconductors_upper_and_lower_faces_from_the_field_in_its_middle_eV": [-0.67, -0.5], "k_mesh": [4, 2, 1], "largest_force_eV_per_angstrom": 0.094, "relaxation_settled": true, "thickest_mixed_layer_angstrom": 5.4, "contact_atoms": 20, "contact_atoms_over_3.6_angstrom_from_the_semiconductors": 0, "structure_from_the_learned_potential": {"lattice_angstrom": [[4.154, 4.154, 0.0], [-8.308, 8.308, 0.0], [3.862, 0.188, 34.298]], "species": ["As", "As", "Ca", "As", "As", "Ca", "Ca", "Ca", "In", "In", "Ca", "Ca", "As", "As", "As", "As", "In", "Ga", "Ga", "Ga", "Ga", "As", "As", "As", "As", "In", "In", "In", "In", "As", "As", "As", "As", "Ga", "Ga", "Ga", "Ga", "As", "As", "As", "As", "In", "In", "In", "In", "As", "As", "As", "As", "Ga", "Ga", "Ga", "Ga", "As", "As", "As", "As", "In", "In", "In", "In", "As", "As", "As", "As", "Ca", "Ca", "Ca", "Ga", "Ga", "Ga", "Ca", "As", "As", "As", "Ca", "Ga", "Ca", "Ca", "Ca", "As", "As", "As", "Ca", "Ca", "Ca", "Ca", "Ca", "Ca"], "cartesian_positions_angstrom": [[-2.866, 7.792, -14.726], [1.823, 3.101, -14.33], [-1.424, 5.85, -13.066], [-2.916, 3.353, -12.447], [-6.558, 7.472, -12.514], [-4.468, 9.48, -12.721], [0.109, 2.042, -11.908], [-5.091, 5.213, -11.262], [0.955, 5.025, -11.106], [-2.415, 6.926, -10.202], [-6.42, 7.889, -9.477], [-2.036, 3.912, -9.517], [-0.054, 6.219, -8.71], [-3.73, 9.343, -9.615], [0.304, 2.242, -8.841], [-4.303, 5.964, -8.584], [2.828, 3.2, -9.626], [-0.028, 8.159, -7.142], [-4.035, 8.158, -7.418], [-0.122, 0.191, -7.393], [0.14, 4.194, -7.271], [-2.114, 8.291, -5.897], [-6.228, 8.305, -6.069], [2.126, 4.195, -5.874], [-2.01, 4.125, -5.933], [-2.077, 6.231, -4.323], [-6.231, 6.231, -4.323], [2.077, 2.077, -4.323], [2.077, 6.231, -4.323], [0.0, 6.231, -2.726], [-4.154, 6.231, -2.726], [-4.154, 10.385, -2.726], [0.0, 2.077, -2.726], [0.0, 8.308, -1.363], [-4.154, 8.308, -1.363], [0.0, 0.0, -1.363], [0.0, 4.154, -1.363], [-2.077, 8.308, 0.0], [-6.231, 8.308, 0.0], [2.077, 4.154, 0.0], [-2.077, 4.154, 0.0], [-2.077, 6.231, 1.597], [-6.231, 6.231, 1.597], [2.077, 2.077, 1.597], [2.077, 6.231, 1.597], [0.0, 6.231, 3.195], [-4.154, 6.231, 3.195], [-4.154, 10.385, 3.195], [0.0, 2.077, 3.195], [0.0, 8.308, 4.557], [-4.154, 8.308, 4.557], [0.0, 0.0, 4.557], [0.0, 4.154, 4.557], [-2.09, 8.293, 5.961], [-6.224, 8.422, 5.946], [2.088, 4.173, 5.939], [-2.079, 4.043, 5.916], [-2.156, 6.109, 7.431], [-6.208, 6.314, 7.434], [-1.922, 2.019, 7.604], [2.091, 2.204, 7.622], [-4.088, 10.384, 9.264], [0.013, 6.102, 9.191], [-4.229, 6.128, 9.249], [0.071, 2.033, 9.405], [-2.224, 8.224, 9.857], [-2.101, 4.256, 10.324], [-6.146, 8.348, 10.252], [1.13, 4.044, 10.488], [-4.972, 11.562, 11.429], [-0.094, 6.729, 11.797], [-1.745, 2.052, 13.131], [-2.408, 7.319, 12.531], [0.006, 4.353, 12.696], [-5.672, 9.574, 12.8], [-4.532, 5.287, 13.017], [-7.505, 8.074, 13.524], [-1.223, 5.876, 14.81], [-3.869, 8.572, 14.709], [1.507, 2.919, 14.864], [-6.083, 6.568, 15.048], [-3.25, 3.76, 15.145], [-0.58, 0.848, 15.359], [-4.607, 5.158, 17.196], [-7.619, 7.529, 17.218], [-2.047, 2.372, 17.247], [-3.931, 8.542, 19.358], [1.437, 2.306, 19.326], [-1.227, 6.035, 19.539]]}, "structure_relaxed_in_r2scan": {"lattice_angstrom": [[4.154, 4.154, 0.0], [-8.308, 8.308, 0.0], [3.874, 0.154, 34.273]], "species": ["As", "As", "Ca", "As", "As", "Ca", "Ca", "Ca", "In", "In", "Ca", "Ca", "As", "As", "As", "As", "In", "Ga", "Ga", "Ga", "Ga", "As", "As", "As", "As", "In", "In", "In", "In", "As", "As", "As", "As", "Ga", "Ga", "Ga", "Ga", "As", "As", "As", "As", "In", "In", "In", "In", "As", "As", "As", "As", "Ga", "Ga", "Ga", "Ga", "As", "As", "As", "As", "In", "In", "In", "In", "As", "As", "As", "As", "Ca", "Ca", "Ca", "Ga", "Ga", "Ga", "Ca", "As", "As", "As", "Ca", "Ga", "Ca", "Ca", "Ca", "As", "As", "As", "Ca", "Ca", "Ca", "Ca", "Ca", "Ca"], "cartesian_positions_angstrom": [[-2.882, 7.834, -14.739], [1.838, 3.111, -14.251], [-1.422, 5.84, -13.103], [-2.891, 3.304, -12.404], [-6.552, 7.466, -12.524], [-4.481, 9.499, -12.728], [0.128, 2.042, -11.904], [-5.087, 5.199, -11.321], [0.947, 5.008, -11.074], [-2.408, 6.908, -10.218], [-6.437, 7.841, -9.539], [-2.022, 3.866, -9.535], [-0.083, 6.217, -8.685], [-3.754, 9.322, -9.612], [0.323, 2.235, -8.809], [-4.302, 5.955, -8.587], [2.807, 3.198, -9.561], [-0.026, 8.149, -7.148], [-4.043, 8.136, -7.426], [-0.108, 0.152, -7.384], [0.141, 4.202, -7.257], [-2.114, 8.29, -5.889], [-6.224, 8.31, -6.03], [2.126, 4.192, -5.852], [-2.007, 4.13, -5.918], [-2.077, 6.231, -4.323], [-6.231, 6.231, -4.323], [2.077, 2.077, -4.323], [2.077, 6.231, -4.323], [0.0, 6.231, -2.726], [-4.154, 6.231, -2.726], [-4.154, 10.385, -2.726], [0.0, 2.077, -2.726], [0.0, 8.308, -1.363], [-4.154, 8.308, -1.363], [0.0, 0.0, -1.363], [0.0, 4.154, -1.363], [-2.077, 8.308, 0.0], [-6.231, 8.308, 0.0], [2.077, 4.154, 0.0], [-2.077, 4.154, 0.0], [-2.077, 6.231, 1.597], [-6.231, 6.231, 1.597], [2.077, 2.077, 1.597], [2.077, 6.231, 1.597], [0.0, 6.231, 3.195], [-4.154, 6.231, 3.195], [-4.154, 10.385, 3.195], [0.0, 2.077, 3.195], [0.0, 8.308, 4.557], [-4.154, 8.308, 4.557], [0.0, 0.0, 4.557], [0.0, 4.154, 4.557], [-2.09, 8.289, 5.948], [-6.226, 8.413, 5.916], [2.087, 4.181, 5.926], [-2.079, 4.046, 5.899], [-2.14, 6.099, 7.447], [-6.198, 6.315, 7.437], [-1.946, 2.028, 7.62], [2.091, 2.188, 7.602], [-4.095, 10.387, 9.213], [0.011, 6.118, 9.19], [-4.235, 6.142, 9.237], [0.084, 2.019, 9.364], [-2.225, 8.235, 9.842], [-2.109, 4.278, 10.359], [-6.147, 8.366, 10.324], [1.136, 4.009, 10.513], [-4.936, 11.518, 11.424], [-0.142, 6.727, 11.824], [-1.792, 2.06, 13.164], [-2.445, 7.354, 12.501], [-0.036, 4.34, 12.684], [-5.671, 9.644, 12.839], [-4.548, 5.298, 13.043], [-7.516, 8.067, 13.439], [-1.24, 5.898, 14.855], [-3.851, 8.624, 14.784], [1.44, 2.874, 14.951], [-6.071, 6.648, 15.003], [-3.246, 3.765, 15.127], [-0.626, 0.751, 15.283], [-4.603, 5.176, 17.168], [-7.562, 7.611, 17.244], [-2.0, 2.372, 17.218], [-3.905, 8.521, 19.302], [1.488, 2.346, 19.286], [-1.212, 6.014, 19.387]]}}], "notes_on_the_results": {"notes": ["in cells 1, 2 and 3 the two interfaces together are rich in the semiconductor's anions, as the search could choose among a face's endings and add atoms; a real contact with fewer to draw on could have another barrier", "in cells 1, 2 and 3 none of the contact's atoms is clear of the semiconductor's, so the Fermi level is the reacted layer's, which needn't be a metal", "at electron barriers under 0.17 eV the Fermi level is inside r²SCAN's own conduction band, whose electrons may hold the barrier up", "in all of its cells the two crystals have mixed, so the interface isn't abrupt: the barrier there is that of the mixed layer found, and not of the contact's own crystal and face, and the interface energy includes the heat of that reaction, as far as this thin cell and short search let it go", "the search could add or remove atoms at the chemical potentials given, as if from a reservoir, and the interface energy includes what that gained; had the two crystals been their only source, with pure elements left over or the alloy's proportions shifted, the same cells would give −3.04 J/m², or less if those elements reacted in turn", "in cells 1 and 2 the thin contact has sheared, changed its structure or lost its order, as most atoms in its middle have left its crystal's sites, and the interface energy includes what that gained", "along (001) this ordered alloy is a stack of pure planes, and the search tried only three of each face's four endings, so which parent compound's layer meets the contact, and a surplus of up to a plane, may come from that limit or from only a slight preference", "the calculated gap is 0.2 to 0.4 eV narrower than the measured one"]}, "run_times": ["structure search with the learned potential PET-MAD, 5 runs (89 to 141 atoms): 297 to 533 s each on 16 vCPUs (AMD EPYC, Intel Xeon).", "r²SCAN relaxation in our DFT code, 3 runs (89 to 115 atoms): 73 to 350 s each on 16 vCPUs (AMD EPYC).", "r²SCAN single point in our DFT code (115 atoms): 860 s on 16 vCPUs (AMD EPYC).", "r²SCAN single point in our DFT code, 2 runs (89 to 90 atoms): 54 to 197 s each on 16 vCPUs (AMD EPYC, Intel Xeon)."]}